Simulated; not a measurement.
{"fragment": "AlH3", "formula": "AlH3", "covered_by": "Ta*, 25 in the cell, or 17.9 a nm²", "face": "Al₃Ta(110)", "about": "Part of a network of reactions for the thermal atomic layer deposition of Al3Ta on itself. The slab was cut from the crystal at rev-vdW-DF2's lattice (a = 3.846, c = 8.550 Å), and is 8.1 Å thick, with its lowest 57% of atoms held and Al outermost. In rev-vdW-DF2 it had the lowest surface energy of 23 endings of 9 low-index faces that aren't polar, each in its smallest cell, at chemical potentials midway between those of the film's equilibria with its two neighbouring solids. In rev-vdW-DF2's tests of this slab with Cl, CO and an adatom, a finer k-mesh than the energies' moved an energy of adsorption by up to 0.01 eV (0.7%), a wider cell (where the site was the same) by 0.01 eV (0.6%), and more held layers by 0.04 eV (2.3%), where the percentages are of those energies' mean size.", "method": "Plane-wave PAW DFT in our DFT code. rev-vdW-DF2 made the structures and vibrations, from starts that learned potentials proposed, and r²SCAN+rVV10, optB88-vdW and RPBE are single points on those structures. optB88-vdW is close kin to rev-vdW-DF2, so their agreement shows little. RPBE has no dispersion, so it binds large fragments too weakly, to the slab and to each other. A star marks what is adsorbed. Energies are electronic, with no zero-point energy unless they say so. PET-MAD ran with D3 dispersion. The slab is Al66Ta18, with its lowest 48 atoms held, in a cell of 1.40 nm² by 27.5 Å, with a dipole correction. Its k-mesh is 2×2 shifted for structures and 3×3 for energies, which are extrapolated from a Gaussian smearing of 0.2 eV. Each energy had a search for lower electronic states. rev-vdW-DF2's also tested for a magnet, and the other methods have spin only where it found one. In a bond or a structure the slab's atoms are marked (s) and the layer's (l), and z is from the slab's highest atom under the layer alone. Atoms count as bonded within 1.22 times the sum of their covalent radii plus 0.1 Å, and hollows of different stacking aren't told apart. Wavenumbers are with the slab held still, so by the reduced mass the stretch of a bond to one of its atoms is too low, by up to about half where that atom is much the lighter. The layer is held still too, so the stretch of a heavy atom's bond to one of its light atoms can be several times too low. The layer serves as the surface. Its atoms stay near their places in the lowest arrangement found in which all touch the slab, and none of the slab's moves by over about 1.8 Å. Each energy is taken against that layer alone. Whatever the equation names is added to the whole layer. Whether such a layer would form, or last at a process's temperature, isn't tested here.", "the_layer_alone_in_rev-vdW-DF2": {"copies_by_their_bonds": {"Ta to 1 Al": 11, "Ta to 4 Al and 1 Ta": 6, "Ta to 5 Al": 6, "Ta to 2 Al": 2}, "contacts_of_bonding_length_between_copies": {"Ta–Ta": 77}, "it_rebuilds_the_face": "It moves atoms of the slab by up to about 1.1 Å."}, "known_errors": ["Against 9 binding energies of H, O and small molecules on Ru, Rh and Ir, derived from measurements, the mean absolute error was 0.33 eV (29% of the mean size) in rev-vdW-DF2, 0.49 (43%) in r²SCAN+rVV10, 0.33 (29%) in optB88-vdW and 0.29 (25%) in RPBE. In rev-vdW-DF2, all of them were too strong. RPBE's error is mostly that of NH₃ and two alkanes, which it binds too weakly or not at all. In rev-vdW-DF2, 7 differences between them of over 0.2 eV (0.61 on average) were 25% off, and 100% had the right sign. So rev-vdW-DF2 missed our pass mark (0.2 eV and 25%, with differences under 50% off and 85% right in sign). Trends between faces are barely tested. No measured case had a halogen, a precursor or a large ligand, or was on Mo or a compound.", "In all 26 whole reactions that were checked against tabulated enthalpies (of metal halides, carbonyls and RuO₄), all four methods put the way from the gaseous precursor to the film too far uphill, by a mean 1.6 to 1.9 eV a molecule (47% to 57% of the mean size). Their spread doesn't show this error, and how it's shared among the steps is unknown.", "That check is of clean faces. Among spectators only two values were checked, water's binding among O on Ru and CO's barrier to burning among O on Rh (with 0.44 of a layer, against the measured 0.5), and the mean absolute error was 0.18 eV (20% of the mean size) in rev-vdW-DF2, 0.33 (37%) in r²SCAN+rVV10, 0.18 (21%) in optB88-vdW and 0.27 (30%) in RPBE. These are too few for a pass.", "A lower arrangement may exist. A fragment that is no step's reactant has seldom had such a start.", "Of 161 random states and tops on covered faces, a search twice as long from another seed found one lower by over 0.1 eV for 29 (18%), by 1.12 eV at most, and only a higher one for 25. It found one for 1 of the 2 that had none.", "In 14 random cases with no spin in the narrower cells, VASP's r²SCAN+rVV10 gave the saddles' heights over their two ends within 0.008 eV of this program's on average (1.0% of their mean size), and 0.04 eV at worst."], "search": "The learned potential PET-MAD relaxed 32 starts, and then 16 changes to the lowest. Another learned potential relaxed the lowest again, with more starts. DFT relaxed 4 of the proposed structures.", "reaction": "AlH3(g) → AlH3*", "its_energy_eV": {"covered": {"rev-vdW-DF2": -3.89, "r²SCAN+rVV10": -4.49, "optB88-vdW": -3.74, "RPBE": -3.4, "range": "1.09 eV, 28% of their mean size (0.75 eV without RPBE)", "signs": "agree"}, "clean": {"rev-vdW-DF2": -2.15, "r²SCAN+rVV10": -2.44, "optB88-vdW": -2.09, "RPBE": -1.78}}, "rise_from_the_clean_face_eV": {"rev-vdW-DF2": -1.74, "r²SCAN+rVV10": -2.05, "optB88-vdW": -1.66, "RPBE": -1.63, "range": "0.42 eV, 24% of their mean size (0.39 eV without RPBE)", "signs": "agree"}, "in_rev-vdW-DF2": {"bonded": "Al to 4 Ta; H to 1 Ta (×3)", "bonded_on_the_clean_face": "Al to 2 Al and 1 Ta; H to 1 Al (×2)", "bonds_to_the_slab_Å": {"Al1–Ta(l)": [2.68, 2.76, 2.76, 2.77], "H2–Ta(l)": [1.96], "H3–Ta(l)": [2.06], "H4–Ta(l)": [2.0]}, "own_bonds_Å": {"Al1–H2": 1.81, "Al1–H3": 1.72, "Al1–H4": 1.76}, "bader_charge_e": -0.61, "bader_charges_e": {"Al1": 1.51, "H2": -0.68, "H3": -0.73, "H4": -0.71}, "work_function_eV": {"the_layer_alone": 4.11, "with_it": 4.18}, "wavenumbers_cm-1": "180 243 283 382 471 605 920 968 1079 1214 1283 1348", "structure_Å": "Al1 0.00 0.00 3.14; H2 1.19 -1.26 3.66; H3 0.54 1.49 3.79; H4 -1.41 -0.88 3.72; Ta(l) -0.32 0.22 0.41; Ta(l) 1.15 -2.06 1.87; Ta(l) -1.69 -1.86 2.00; Ta(l) 0.97 2.29 1.94"}, "doubts": ["Some of these results are doubtful; see the notes after them."], "notes_on_the_results": {"doubts": ["In rev-vdW-DF2 1 of 4 starts of AlH3* didn't stay as they were. The lowest of those became AlH2* + H*, 0.80 eV below the given state, which may be short-lived."]}, "run_times": ["a search for a fragment's layers with the learned potential PET-MAD (114 atoms): 4,065 s on 16 vCPUs (AMD EPYC).", "anneals by molecular dynamics, and relaxations with a learned potential, and not DFT (109 atoms): 120 s on one shared H100.", "relaxations with a learned potential, and not DFT, 2 runs (109 to 113 atoms): 1 to 20 s each on one shared H100.", "rev-vdW-DF2 relaxation of a slab in our DFT code, 6 runs (109 to 113 atoms): 338 to 1,174 s each on 16 vCPUs (AMD EPYC, Intel Xeon).", "rev-vdW-DF2 single point on a slab in our DFT code, with a search for lower electronic states, 4 runs (109 to 113 atoms): 120 to 789 s each on 16 vCPUs (AMD EPYC, Intel Xeon).", "a search for a fragment's poses with the learned potential PET-MAD (113 atoms): 276 s on 16 vCPUs (AMD EPYC).", "r²SCAN+rVV10 single point on a slab in our DFT code, with a search for lower electronic states, 2 runs (109 to 113 atoms): 320 to 425 s each on 16 vCPUs (AMD EPYC).", "optB88-vdW single point on a slab in our DFT code, with a search for lower electronic states, 2 runs (109 to 113 atoms): 82 to 207 s each on 16 vCPUs (AMD EPYC, Intel Xeon).", "RPBE single point on a slab in our DFT code, with a search for lower electronic states, 2 runs (109 to 113 atoms): 84 to 157 s each on 16 vCPUs (AMD EPYC, Intel Xeon).", "rev-vdW-DF2 force constants of an adsorbate by finite differences in our DFT code (113 atoms): 459 s on 16 vCPUs (AMD EPYC)."]}